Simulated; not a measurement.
{"title": "Al(CH₃)₃(g) → Al(CH₃)₂* + CH₃*, at two neighbouring rebonded atoms at a step's foot (bare Si and bare Si) on otherwise H-covered Si(001)-2×1 with rebonded SB steps", "sort": "dissociative adsorption", "process": "epitaxy on Si from the vapour, or its doping, pretreatment or contamination", "equation": "Al(CH₃)₃(g) → Al(CH₃)₂* + CH₃*", "surface": "H-covered Si(001)-2×1 with rebonded SB steps: a strip of the top layer, three dimers long, that repeats every eight surface spacings. The steps cross its dimer rows, and the lower terrace's first atoms are bonded to their edges. Each dangling bond bears H, except at the reacting site. The site is two neighbouring rebonded atoms at a step's foot (Si and Si), which are bare. What it costs to uncover a site isn't counted. In the equation, * marks a group on the surface.", "molecules": ["trimethylaluminium"], "series": [{"series": "dissociative adsorption, as the face changes (reaction: Al(CH₃)₃(g) → Al(CH₃)₂* + CH₃*; crystal: Si; cover of the other sites: H)", "what_changes": "the face", "here": "(001)-2×1 with rebonded SB steps, at two neighbouring rebonded atoms at a step's foot (bare Si and bare Si)"}, {"series": "dissociative adsorption, as the reaction changes (crystal: Si; face: (001)-2×1 with rebonded SB steps; cover of the other sites: H; at two neighbouring rebonded atoms at a step's foot (bare Si and bare Si))", "what_changes": "the reaction", "here": "Al(CH₃)₃(g) → Al(CH₃)₂* + CH₃*"}], "method": {"slab": "The slab has 7 atomic layers, and was built at the bulk's r²SCAN+rVV10 lattice constants. Its lowest two layers are held, as is the underside's ending of H. The top's reconstruction and cover were chosen, and weren't tested against others. For this record DFT relaxed all but the 128 held atoms of the slab's 294 (Si₂₀₄H₉₀), in a periodic cell of 15.37 by 30.75 Å at 90° (4.73 nm²) that is 27.5 Å high.", "dft": "Plane-wave PAW DFT in our DFT code, with a cutoff of 510 eV (around which the plane waves fade out), the single k-point (0.25, 0.25), Gaussian smearing of 0.02 eV and a dipole correction. Each gas is one molecule in a box, at the same cutoff. Structures were converged on r²SCAN+rVV10's own forces, to 0.03 eV/Å unless a doubt says otherwise, by our optimiser, in which a learned potential only chooses the next point. Each energy is then a single point with a search for lower electronic states, magnetic ones included. The values in HSE06-D3(BJ), rev-vdW-DF2 and RPBE are such single points on r²SCAN+rVV10's structures, and not those methods' own minima or saddles. RPBE has no dispersion term, so can put a state that dispersion binds, as it does a large adsorbed molecule, far too high.", "search": "Paths were searched with the potential PET-MAD (PET-MAD-S 1.6, learned from r²SCAN without spin), with D3(BJ) added. From 2 choices of reacting atoms it relaxed 80 poses with the bonds half made, tried to climb from 8 of them to saddles, and drove the bonds from 10 other starts, and found 10 paths, repeats included. One of the lowest paths was then tried in DFT. A lower path, or another reaction altogether, may exist. Any barrier between the gas and the path's start wasn't searched for in DFT.", "zero_point_terms": "They are harmonic, from the vibrations of 20 atoms at and around the reacting bonds, with all the others held. Each is for r²SCAN+rVV10's own states, and needn't suit a method whose value is between others."}, "known_errors": ["This sort of step missed our check against measurements. Against 3 measured activation energies of hydrides' and HCl's sticking on Si(001) and Ge(001), with zero-point terms added and the lowest of our mechanisms for each, r²SCAN+rVV10 was off by 0.33 eV on average (98% of their mean size), and too low in each. On the same structures the error was 0.26 eV (77%) in HSE06-D3(BJ), 0.21 eV (62%) in rev-vdW-DF2, 0.19 eV (57%) in RPBE. An apparent activation energy of sticking is only a rough measure of the saddle's energy from the gas.", "In 94 random steps of this kind, a second search with two to four times the tries found a path more than 0.1 eV lower, or one with no barrier, in 6, where barriers averaged 1.0 eV. Six slower ones hadn't ended, and neither search can find a mechanism that wasn't among its routes.", "On our structures, mostly of non-metals, VASP's single points repeated 133 of r²SCAN+rVV10's barriers to 0.008 eV on average (1% of their mean size), and 159 reaction energies to 0.012 eV (1%). A finer k-mesh moved such values by under 0.01 eV on average (under 1%), and by 0.17 eV at most.", "Energies are electronic ones, extrapolated to no smearing, with no zero-point, thermal or entropy terms and no spin–orbit coupling. They hold for this slab and coverage, and the slab's size wasn't varied for this case."], "reacting_bonds": {"site_and_mechanism": "Al(CH₃)₂ goes to a surface Si atom and CH₃ to the other", "bonds_to_form": ["Al295–Si23", "C296–Si24"], "bonds_to_break": ["Al295–C296"]}, "outcome": "No barrier was found along this path. DFT followed it downhill to the reacted state. It starts 0.27 eV below the reactants apart, with the gas's nearest atom 3.0 Å from one of the surface's. That took a rough scan of the bonds' lengths out of a shallow minimum, which rose by no more than 0.05 eV. The gas can also stay whole, as the adsorbed complex, and the barrier from that is unknown.", "values": [{"quantity": "barrier from the path's start to its end", "definition": "No saddle was found, in r²SCAN+rVV10. The other methods didn't test that.", "eV": {"r²SCAN+rVV10": 0.0}}, {"quantity": "adsorption energy", "definition": "The energy of the adsorbed complex less that of the reactants apart. It's negative where the gas binds, before it reacts. Only places near the reacting sites were searched.", "eV": {"r²SCAN+rVV10": -0.85, "HSE06-D3(BJ)": -0.99, "rev-vdW-DF2": -1.02, "RPBE": -0.22}, "agreement": "The slab's 3 methods with dispersion agree on the sign, and span 0.17 eV, or 20% of r²SCAN+rVV10's value. RPBE, without dispersion, has the same sign as r²SCAN+rVV10.", "zero_point_term_to_add_eV": {"r²SCAN+rVV10": 0.01}}, {"quantity": "reaction energy", "definition": "The energy of the path's end less that of the reactants apart. It's negative where the step releases energy. The product is the minimum in which this path ends, and may not be the lowest.", "eV": {"r²SCAN+rVV10": -2.78, "HSE06-D3(BJ)": -2.95, "rev-vdW-DF2": -2.77, "RPBE": -2.06}, "agreement": "The slab's 3 methods with dispersion agree on the sign, and span 0.18 eV, or 6% of r²SCAN+rVV10's value. RPBE, without dispersion, has the same sign as r²SCAN+rVV10.", "zero_point_term_to_add_eV": {"r²SCAN+rVV10": 0.09}}], "states": {"about": "All of these are r²SCAN+rVV10's, unless a key names another method. An atom's number is its place in the cell, and a bonded neighbour is any atom within about 1.3 times the sum of the covalent radii, which at a saddle can be a mere contact. Energies count from the surface before the step, with any arriving gas far away. Bader's charges are left out where their basins were doubtful, and on a slab with covalent bonds between like atoms, where their signs can mislead. Löwdin's are on another scale, and are too positive by the electrons that their orbitals miss, as their mean shows. Atoms' moments are Hirshfeld's. A slab's gap and edges are those of the whole thin slab at its k-points, surface states and underside included, so they aren't the material's own. Those points omit Γ, so they can overstate even the slab's gap, and serve only to compare states. Where a molecule has no bound empty level, its LUMO is a state of its box. The dipole is the whole cell's, and is positive where its positive end is on top.", "in_order": [{"state": "the surface before the step", "is": "a minimum", "bonded_neighbours_Å": {"Si23": "Si55 2.37, Si54 2.38, Si27 2.50", "Si24": "Si55 2.37, Si56 2.38, Si28 2.50"}, "loewdin_charges_e": {"Si23": 0.04, "Si24": 0.04, "mean of all atoms": 0.04}, "moments_muB": {"cell": 0.0, "Si24": 0.59, "Si23": -0.59}, "gap_eV": {"r²SCAN+rVV10": 1.2, "HSE06-D3(BJ)": 1.56}, "band_edges_from_the_vacuum_eV": {"r²SCAN+rVV10": {"highest_filled": -5.09, "lowest_empty": -3.89}, "HSE06-D3(BJ)": {"highest_filled": -5.27, "lowest_empty": -3.71}}, "dipole_e_Å": 0.45}, {"state": "the arriving gas", "is": "a molecule of AlC₃H₉", "lengths_Å": {"Al295–C296": 1.95}, "bonded_neighbours_Å": {"Al295": "C304 1.95, C300 1.95, C296 1.95", "C296": "H298 1.09, H299 1.09, H297 1.10, Al295 1.95"}, "loewdin_charges_e": {"Al295": 1.21, "C296": -0.89, "mean of all atoms": 0.03}, "homo_lumo_gap_eV": {"r²SCAN+rVV10": 5.76, "HSE06-D3(BJ)": 6.41}}, {"state": "the adsorbed complex", "is": "a minimum off the path, the lowest that was found with the gas whole, which may lie at another site", "energy_eV": -0.85, "lengths_Å": {"Al295–C296": 2.0, "Al295–Si23": 2.6, "Al295–Si55": 3.8}, "bonded_neighbours_Å": {"Si23": "Si55 2.40, Si54 2.41, Si27 2.54, Al295 2.60", "Si55": "Si24 2.33, Si91 2.37, Si23 2.40, Si87 2.45", "Al295": "C300 1.98, C304 1.99, C296 2.00, Si23 2.60", "C296": "H299 1.10, H298 1.10, H297 1.10, Al295 2.00"}, "loewdin_charges_e": {"Si23": -0.05, "Si55": 0.06, "Al295": 0.89, "C296": -0.84, "mean of all atoms": 0.04}, "gap_eV": {"r²SCAN+rVV10": 0.84, "HSE06-D3(BJ)": 1.23}, "dipole_e_Å": -0.01}, {"state": "the path's start", "is": "no minimum, but the point from which DFT's free relaxation began, as the potential's search placed it", "energy_eV": -0.27, "lengths_Å": {"Al295–Si23": 4.49, "C296–Si24": 4.29, "Al295–C296": 1.96}}, {"state": "the path's end", "is": "a minimum", "energy_eV": -2.78, "lengths_Å": {"Al295–Si23": 2.45, "C296–Si24": 1.89, "Al295–C296": 3.41}, "bonded_neighbours_Å": {"Si23": "Si55 2.40, Si54 2.41, Si27 2.51, Al295 2.45", "Si24": "C296 1.89, Si55 2.39, Si56 2.40, Si28 2.51", "Al295": "C300 1.95, C304 1.95, Si23 2.45", "C296": "H298 1.09, H297 1.09, H299 1.10, Si24 1.89"}, "loewdin_charges_e": {"Si23": -0.12, "Si24": 0.37, "Al295": 0.92, "C296": -0.71, "mean of all atoms": 0.04}, "gap_eV": {"r²SCAN+rVV10": 1.42, "HSE06-D3(BJ)": 1.85}, "dipole_e_Å": 0.72}]}, "structures": {"about": "Positions in Å of the reacting groups and the atoms that hold them, with the vacuum along +z. The slab is periodic in its plane, so two bonded atoms may be printed a cell apart. The minima and saddles are r²SCAN+rVV10's.", "the path's start": "Si23 7.71 10.65 13.71; Si24 11.52 10.65 13.69; Si27 7.74 13.15 13.57; Si28 11.47 13.15 13.57; Si54 5.77 9.87 12.56; Si55 9.61 9.82 12.56; Si56 13.46 9.87 12.55; Al295 7.94 10.88 18.19; C296 9.57 11.61 17.38; H297 10.24 11.98 18.17; H298 10.14 10.87 16.82; H299 9.37 12.46 16.72; C300 7.94 9.08 18.95; H301 8.35 9.11 19.96; H302 6.93 8.66 19.04; H303 8.55 8.37 18.39; C304 6.35 12.01 18.37; H305 5.67 11.87 17.52; H306 5.77 11.76 19.26; H307 6.59 13.07 18.41", "the path's end": "Si23 7.72 10.63 13.80; Si24 11.50 10.62 13.76; Si27 7.75 13.13 13.55; Si28 11.47 13.13 13.57; Si54 5.78 9.88 12.57; Si55 9.60 9.86 12.52; Si56 13.44 9.88 12.56; Al295 8.12 9.96 16.12; C296 11.48 10.02 15.55; H297 12.43 10.24 16.04; H298 11.30 8.94 15.61; H299 10.71 10.54 16.13; C300 8.36 8.08 16.58; H301 8.89 7.95 17.52; H302 7.39 7.57 16.68; H303 8.91 7.54 15.80; C304 8.23 11.41 17.42; H305 7.23 11.81 17.62; H306 8.67 11.11 18.37; H307 8.81 12.26 17.03"}, "run_times": ["relaxations with the learned potential PET-MAD and D3(BJ) (294 atoms): 71 s on 8 vCPUs (AMD EPYC).", "r²SCAN+rVV10 relaxation in our DFT code, with the learned potential PET-MAD choosing the steps, 4 runs (294 atoms): 147 to 1,146 s each on 16 vCPUs (AMD EPYC, Intel Xeon).", "a run of our DFT code that needed more memory, 6 runs (294 to 307 atoms): 276 to 1,326 s each on 16 vCPUs (AMD EPYC, Intel Xeon).", "r²SCAN+rVV10 single point in our DFT code, with a search for lower electronic states, 9 runs (294 to 307 atoms): 301 to 1,373 s each on 32 vCPUs (AMD EPYC, AMD EPYC 9755, Intel Xeon).", "search for the step's paths with the learned potential PET-MAD and D3(BJ) (307 atoms): 2,470 s on 16 vCPUs (Intel Xeon).", "r²SCAN+rVV10 relaxation in our DFT code, with the learned potential PET-MAD choosing the steps, 3 runs (294 to 307 atoms): 691 to 2,441 s each on 32 vCPUs (AMD EPYC, Intel Xeon).", "r²SCAN+rVV10 relaxation of a molecule in our DFT code, with the learned potential PET-MAD choosing the steps (13 atoms): 23 s on 8 vCPUs (AMD EPYC).", "r²SCAN+rVV10 single point of a molecule in our DFT code, with a search for lower electronic states (13 atoms): 24 s on 8 vCPUs (AMD EPYC).", "r²SCAN+rVV10 search for saddles and their ends in our DFT code, with the learned potential PET-MAD choosing the steps (307 atoms): 4,020 s on 32 vCPUs (AMD EPYC).", "rev-vdW-DF2 single point of a molecule in our DFT code, with a search for lower electronic states (13 atoms): 16 s on 8 vCPUs (AMD EPYC).", "RPBE single point of a molecule in our DFT code, with a search for lower electronic states (13 atoms): 10 s on 8 vCPUs (AMD EPYC).", "HSE06-D3(BJ) single point of a molecule in our DFT code, with a search for lower electronic states (13 atoms): 24 s on 8 vCPUs (AMD EPYC).", "rev-vdW-DF2 single point in our DFT code, with a search for lower electronic states (294 atoms): 309 s on 32 vCPUs (AMD EPYC).", "RPBE single point in our DFT code, with a search for lower electronic states (294 atoms): 213 s on 32 vCPUs (AMD EPYC).", "HSE06-D3(BJ) single point in our DFT code, with a search for lower electronic states (294 atoms): 51 s on one H200.", "rev-vdW-DF2 single points on 2 structures in our DFT code, with a search for lower electronic states (307 atoms): 631 s on 32 vCPUs (Intel Xeon).", "RPBE single points on 2 structures in our DFT code, with a search for lower electronic states (307 atoms): 625 s on 32 vCPUs (AMD EPYC 9755).", "HSE06-D3(BJ) single points on 2 structures in our DFT code, with a search for lower electronic states (307 atoms): 3,444 s on 32 vCPUs (Intel Xeon).", "r²SCAN+rVV10 force constants by finite differences in our DFT code, 2 runs (307 atoms): 4,622 to 4,791 s each on 16 vCPUs (AMD EPYC).", "r²SCAN+rVV10 force constants by finite differences in our DFT code (13 atoms): 209 s on 8 vCPUs (AMD EPYC).", "r²SCAN+rVV10 force constants by finite differences in our DFT code (294 atoms): 4,057 s on 32 vCPUs (AMD EPYC)."]}